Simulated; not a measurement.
{"reaction": "[HfF₂(H₂O)₆]²⁺ + F⁻ ⇌ [HfF₃(H₂O)₅]⁺ + H₂O", "what": "Binding of F⁻, to give Hf(IV) with 3 × fluoride, at a net charge of +1", "ligand": {"name": "fluoride", "as_a_neutral_molecule": "HF", "SMILES_without_its_movable_protons,_and_with_its_donors_numbered": "[F-:1]"}, "about": "An equilibrium in water at 25 °C and infinite dilution, of the sort that decides what wet etches, cleans and polishes dissolve and keep in solution. A complex here has one central atom, and is given in its lowest form found, with whatever number of bound waters that has. Ions and ligands are crossed to fill series, so many of these species would really precipitate, polymerise or react further, or form too slowly to be seen, and none of that is considered.", "series": ["Binding of F⁻, to give M(IV) with 3 × fluoride, at a net charge of +1", "Binding of L, with a charge of −1, to give Hf(IV) with 3 × L, at a net charge of +1", "Binding of F⁻, to give Hf(IV) with n × fluoride, at a net charge of +4 − n"], "method": {"solvent": "There are two models of the water, both inside a continuum. The fuller one gives each solute 12 explicit outer waters, beyond any that are bound to its centre. The other has no outer waters. The continuum has no hydrogen bonds, and hydrates small or highly charged ions too weakly, so without outer waters a reaction that neutralises charge is often too favourable by many powers of ten.", "structures": "The learned potential OrbMol-v2, with a cheap continuum and corrections from DFT, searched the number of bound waters, the donors, the protons' places, the shape and the conformation. The lowest forms were then relaxed in B3LYP-D4 by PySCF, in C-PCM water with SMD's radii, with def2-SVP on H to F, def2-TZVP on heavier atoms (less the main groups' f functions), and diffuse functions on N, chalcogens and halogens. They were ranked by their free energy in ωB97M-V, the main method, less 8 kJ/mol for each bound water, which is our estimate of its gain from outer waters. The lowest was given outer waters, as were any close second and any likely form with one or two more bound waters, which may last only among outer ones. The lowest of those was then taken, by that method and the potential's vibrations, or by DFT's own where those were in doubt. It's used in every method. The model with no outer waters uses the form from which that cluster was begun, which needn't be its own lowest. Except under its clusters, a species is described below as it is with no outer waters.", "outer_waters": "The learned potential searched about 250 arrangements of the outer waters on that form, and B3LYP-D4 relaxed the whole of the likeliest cluster in which the solute keeps its protons and ligands. Its vibrations are from one-sided differences of DFT's forces, less the potential's estimate of their anharmonic error. A solute X has the chemical potential of X(H₂O)₁₂, less that of (H₂O)₁₂ at a twelfth of the liquid's concentration. One minimum so stands for the liquid's many arrangements. Bound waters may come off as it relaxes, which leaves more than 12 outer ones, and those further ones are subtracted at water's own chemical potential. The solute's conformation isn't searched again among the waters, so it may keep an inner hydrogen bond that they would really open. A free ligand, or an ion with only water's ligands, usually has the mean of two or three independent searches. Any CCSD(T) value with outer waters is ωB97M-V's, plus what CCSD(T) changes in the reaction without them, in which each proton is for this counted as H₃O⁺ less H₂O. There is none if a species has another form among the waters.", "free_energies": "All methods share the terms for nuclear motion: a rigid rotor with B3LYP-D4's unscaled harmonic vibrations, from differences of its forces, with Grimme's free-rotor entropy for modes under about 100 cm⁻¹. Small imaginary wavenumbers, which waters' nearly free turns often give, count as real. The terms include the spin's multiplicity and the symmetry number, which for a complex and its clusters is that of its donors on the nearest ideal polyhedron, halved if it's chiral and its ligand isn't. A linear complex has the whole molecule's, if that is larger. Other forms, conformers and orbital degeneracy aren't counted. Solutes are at 1 mol/L, and water is the pure liquid.", "stand_ins": "So it searched again, with a closed-shell element standing in for the centre, for the outer waters of [HfF₂(H₂O)₆]²⁺, and for the outer waters of [HfF₃(H₂O)₅]⁺. DFT relaxed both results with the real element, and the second was taken if it was clearly lower or a new form.", "energies": "Final energies are single points by PySCF, in the def2-TZVPD basis with density fitting, in SMD's continuum of water at 25 °C, with SMD18's radii for Br and I and at least 2 Å for each metal. Elements past Kr have def2's scalar-relativistic core potentials, and there is no other relativity, no spin–orbit coupling and no counterpoise correction. The second continuum is C-PCM, with 1.2 times the van der Waals radii (1.32 Å for H, and at least 2.4 Å for metals) and no surface tensions. The values in a vacuum are on the same structures. There most ions with two or more negative charges don't bind their last electrons, which only the basis holds in. CCSD(T) is a composite estimate of its basis limit in a vacuum, with ωB97M-V's solvation energy added: Hartree–Fock in quadruple zeta, MP2's correlation extrapolated from triple and quadruple zeta (both by PySCF), and Psi4's DLPNO-CCSD(T) less its local MP2 in triple zeta, with its normal cut-offs, but for a tight one on pairs and looser ones on triples. The bases are jun-cc-pV(n+d)Z for H, B to F and Al to Cl, cc-pwCVnZ for the d block, and aug-cc-pwCVnZ less its highest diffuse shell for the heavier p block, with core potentials from Cu on. The d block's outer cores and the heavier p block's d shells are correlated, and other cores are frozen. On 14 small reactions of ours, the local approximation was 0.014 eV (0.6% of their mean size) from canonical CCSD(T) on average, and at most 0.04 eV (3%), and bound every complex a little too weakly.", "water": "With outer waters, a water molecule's chemical potential is the step from (H₂O)₁₂ to (H₂O)₁₃, by the means of about 16 searches of each. Without them, it's that of one molecule in the continuum, at 55.34 mol/L.", "properties": "Charges, spins and Wiberg's bond orders are of ωB97M-V's orbitals in SMD, in intrinsic atomic orbitals that are built on the free atoms' Hartree–Fock orbitals. The frontier levels are that calculation's too, where the lowest empty one is often a diffuse state, and the dipole is about the centre of mass.", "tests": "Of 464 species that were searched again with twice the starts, 13 came out over 14 kJ/mol lower with outer waters, which is 2.5 powers of ten in a constant, and 13 as much higher. The largest fall was 25 kJ/mol. Of 925 searches of outer waters on ions that had several, 1 ended over 25 kJ/mol above their middle one, or the lower of two. Such a stray is left out, but wouldn't be noticed in a complex with a ligand, which nearly always has only one. In 189 reactions with no outer waters, ωB97M-V/def2-QZVPPD was 2.9 kJ/mol from the main method on average (4.2% of their free energies' mean size). In 189 reactions with no outer waters, ωB97M-V by Psi4 was 0.9 kJ/mol from the main method on average (1.3% of their free energies' mean size).", "runs": "The runs below include those on rival forms, whose warnings needn't apply to the forms that are used."}, "doubts": ["Some of these results are doubtful; see the notes after them."], "results": [{"model": "with 12 outer waters", "equation": "[HfF₂(H₂O)₆]²⁺ + F⁻ ⇌ [HfF₃(H₂O)₅]⁺ + H₂O", "known_error": "Against 553 binding constants that were measured, or follow from measured constants, ωB97M-V's values with 12 outer waters were 2.5 powers of ten off on average (50% of their mean size), with a mean error of +1.8. The other methods' average misses were: PBE0-D3(BJ) 3.3, r²SCAN-D4 2.9, CCSD(T) 2.5 (on 131). Between like-charged cases that differ only in the ion or the ligand, the 2741 changes were off by 67% of their measured mean size, and 92% of the 1754 of a power of ten or more had the right sign. Within one oxidation state, the 2708 changes were off by 67% of their measured mean size, and 92% of the 1736 of a power of ten or more had the right sign. The check of ωB97M-V, whose marks were 2 powers of ten, 50% and 85%, was missed. For the 270 with a ligand that we class, like this one, as binding by one donor, the mean error was +0.3, with a standard deviation of 1.9. For the 137 with this case's charges, the mean error was +1.3, with a standard deviation of 2.0. For the 44 with this ligand, the mean error was +0.1, with a standard deviation of 1.5. Too few have this ion to give an error for those.", "scatter": "Independent searches of one solute's outer waters scatter by about 6 kJ/mol, which here is a standard deviation of about 1.5 in the value.", "log₁₀ K of binding": {"ωB97M-V": 7.8, "PBE0-D3(BJ)": 8.4, "r²SCAN-D4": 7.9, "CCSD(T)": 9.9}, "agreement": "The 4 methods agree in sign, and span 2.1, or 27% of ωB97M-V's value. They share the structures and the model of the water, whose errors aren't in that spread."}, {"model": "with no outer waters", "equation": "[HfF₂(H₂O)₆]²⁺ + F⁻ ⇌ [HfF₃(H₂O)₅]⁺ + H₂O", "known_error": "Against 553 binding constants that were measured, or follow from measured constants, ωB97M-V's values with no outer waters were 9.3 powers of ten off on average (185% of their mean size), with a mean error of +9.3. The other methods' average misses were: PBE0-D3(BJ) 10.0, r²SCAN-D4 10.1, LC-ωPBE-D3(BJ) 10.4, CCSD(T) 9.1 (on 188). Between like-charged cases that differ only in the ion or the ligand, the 2741 changes were off by 121% of their measured mean size, and 93% of the 1754 of a power of ten or more had the right sign. Within one oxidation state, the 2708 changes were off by 120% of their measured mean size, and 93% of the 1736 of a power of ten or more had the right sign. The check of ωB97M-V, whose marks were 2 powers of ten, 50% and 85%, was missed. For the 270 with a ligand that we class, like this one, as binding by one donor, the mean error was +6.9, with a standard deviation of 5.1. For the 137 with this case's charges, the mean error was +7.7, with a standard deviation of 4.2. For the 44 with this ligand, the mean error was +14.4, with a standard deviation of 3.7. Too few have this ion to give an error for those.", "log₁₀ K of binding": {"ωB97M-V": 23.5, "PBE0-D3(BJ)": 23.5, "r²SCAN-D4": 24.8, "LC-ωPBE-D3(BJ)": 22.5, "CCSD(T)": 25.6}, "agreement": "The 5 methods agree in sign, and span 3.1, or 13% of ωB97M-V's value. They share the structures and the model of the water, whose errors aren't in that spread.", "in_another_continuum": {"ωB97M-V in C-PCM": 28.7}}], "free_energy's_parts_kJ_per_mol": {"ωB97M-V energy in a vacuum": -1123.5, "ωB97M-V SMD solvation": 996.7, "B3LYP-D4 nuclear motion, with spin and symmetry": -7.1, "total with no outer waters": -134.0, "ωB97M-V change to the model with outer waters": 89.2, "total with 12 outer waters": -44.7}, "species": [{"species": "[HfF₂(H₂O)₆]²⁺", "spin": "singlet", "coordination_number": 8, "shape": "dodecahedral", "bonds_to_the_centre": [{"donor": "F", "B3LYP-D4_lengths_Å": [1.975, 1.975], "ωB97M-V_bond_orders": [0.71, 0.7]}, {"donor": "H₂O", "B3LYP-D4_lengths_Å": [2.26, 2.268, 2.285, 2.289, 2.328, 2.334], "ωB97M-V_bond_orders": [0.37, 0.37, 0.36, 0.36, 0.32, 0.31]}], "ωB97M-V_charges_e": {"Hf": 1.85, "F, on average": -0.56, "H₂O, on average": 0.21}, "most_positive_proton": {"on": "O", "ωB97M-V_charge_e": 0.449, "B3LYP-D4_bond_length_Å": 0.972}, "ωB97M-V_levels_eV": {"highest filled": -12.777, "lowest empty": 0.356}, "ωB97M-V_dipole_D": 19.02, "ωB97M-V_SMD_solvation_energy_kJ_per_mol": -1036.2, "CCSD_T1_diagnostic": 0.0135, "B3LYP-D4_zero_point_energy_kJ_per_mol": 403.3, "symmetry_number": 1.0, "searched": {"relaxations by the learned potential": 264, "constitutions ranked by DFT": 17, "forms that DFT began to relax": 6}, "other_forms": [{"form": "[HfF₂(H₂O)₅]²⁺", "spin": "singlet", "shape": "capped trigonal prismatic", "donors": {"F": 2, "H₂O": 5}, "free_energy_above_it_with_no_outer_waters_kJ_per_mol": {"ωB97M-V": 6.1, "PBE0-D3(BJ)": -1.0, "r²SCAN-D4": 6.5, "LC-ωPBE-D3(BJ)": -0.7}}], "its_clusters_with_outer_waters": [{"hydrogen_bonds_given_to_the_outer_waters": 11, "hydrogen_bonds_taken_from_them": 1, "ωB97M-V_charge_on_them_e": 0.78, "B3LYP-D4_bonds_to_the_centre_Å": {"F": [1.996, 1.999], "H₂O": [2.217, 2.272, 2.274, 2.292, 2.317, 2.365]}, "ωB97M-V_chemical_potential_less_that_with_no_outer_waters_kJ_per_mol": -45.6}]}, {"species": "F⁻", "spin": "singlet", "ωB97M-V_most_negative_donor's_charge_e": -1.0, "ωB97M-V_levels_eV": {"highest filled": -10.196, "lowest empty": 3.901}, "ωB97M-V_dipole_D": 0.0, "ωB97M-V_SMD_solvation_energy_kJ_per_mol": -358.7, "CCSD_T1_diagnostic": 0.0207, "B3LYP-D4_zero_point_energy_kJ_per_mol": 0.0, "symmetry_number": 1, "its_clusters_with_outer_waters": [{"hydrogen_bonds_given_to_the_outer_waters": 0, "hydrogen_bonds_taken_from_them": 5, "ωB97M-V_charge_on_them_e": -0.36, "ωB97M-V_chemical_potential_less_that_with_no_outer_waters_kJ_per_mol": -73.5}, {"hydrogen_bonds_given_to_the_outer_waters": 0, "hydrogen_bonds_taken_from_them": 4, "ωB97M-V_charge_on_them_e": -0.35, "ωB97M-V_chemical_potential_less_that_with_no_outer_waters_kJ_per_mol": -68.4}, {"hydrogen_bonds_given_to_the_outer_waters": 0, "hydrogen_bonds_taken_from_them": 4, "ωB97M-V_charge_on_them_e": -0.33, "ωB97M-V_chemical_potential_less_that_with_no_outer_waters_kJ_per_mol": -70.5}]}, {"species": "[HfF₃(H₂O)₅]⁺", "spin": "singlet", "coordination_number": 8, "shape": "dodecahedral", "bonds_to_the_centre": [{"donor": "F", "B3LYP-D4_lengths_Å": [1.987, 2.007, 2.01], "ωB97M-V_bond_orders": [0.68, 0.63, 0.63]}, {"donor": "H₂O", "B3LYP-D4_lengths_Å": [2.29, 2.318, 2.344, 2.357, 2.357], "ωB97M-V_bond_orders": [0.34, 0.34, 0.31, 0.3, 0.3]}], "ωB97M-V_charges_e": {"Hf": 1.84, "F, on average": -0.59, "H₂O, on average": 0.19}, "most_positive_proton": {"on": "O", "ωB97M-V_charge_e": 0.443, "B3LYP-D4_bond_length_Å": 0.972}, "ωB97M-V_levels_eV": {"highest filled": -12.275, "lowest empty": 0.515}, "ωB97M-V_dipole_D": 8.19, "ωB97M-V_SMD_solvation_energy_kJ_per_mol": -367.4, "CCSD_T1_diagnostic": 0.0133, "B3LYP-D4_zero_point_energy_kJ_per_mol": 340.2, "symmetry_number": 1, "searched": {"relaxations by the learned potential": 352, "constitutions ranked by DFT": 17, "forms that DFT began to relax": 10}, "other_forms": [{"form": "[HfF₃(H₂O)₄]⁺", "spin": "singlet", "shape": "capped trigonal prismatic", "donors": {"F": 3, "H₂O": 4}, "free_energy_above_it_with_no_outer_waters_kJ_per_mol": {"ωB97M-V": 3.4, "PBE0-D3(BJ)": -4.8, "r²SCAN-D4": 3.7, "LC-ωPBE-D3(BJ)": -4.2}}, {"form": "[HfF₃(H₂O)₃]⁺", "spin": "singlet", "shape": "octahedral", "donors": {"F": 3, "H₂O": 3}, "free_energy_above_it_with_no_outer_waters_kJ_per_mol": {"ωB97M-V": 1.0, "PBE0-D3(BJ)": -12.1, "r²SCAN-D4": 3.7, "LC-ωPBE-D3(BJ)": -13.2}}], "B3LYP-D4_harmonic_wavenumbers_cm⁻¹": "104i 66 100 104 128 141 148 154 159 170 176 196 200 211 222 227 243 259 278 284 307 313 334 350 391 395 441 455 478 494 532 571 578 631 638 690 1556 1563 1573 1585 1635 3738 3739 3742 3743 3747 3813 3814 3816 3820 3827", "B3LYP-D4_atoms_Å": "Hf 0.000 0.000 0.000; F 0.814 0.572 1.743; F -0.371 -1.568 -1.201; F 1.047 1.155 -1.232; O -1.650 0.642 -1.556; O -0.877 2.107 0.538; O -2.005 -0.302 1.064; O 0.154 -1.933 1.340; O 2.124 -0.915 -0.160; H -1.556 1.493 -2.015; H -1.711 -0.031 -2.254; H -0.918 2.797 -0.145; H -0.384 2.494 1.280; H -2.358 -1.205 1.132; H -2.745 0.264 0.789; H -0.371 -2.705 1.072; H 0.026 -1.830 2.297; H 2.523 -0.891 -1.045; H 2.202 -1.831 0.154", "its_clusters_with_outer_waters": [{"hydrogen_bonds_given_to_the_outer_waters": 8, "hydrogen_bonds_taken_from_them": 4, "ωB97M-V_charge_on_them_e": 0.39, "B3LYP-D4_bonds_to_the_centre_Å": {"F": [2.024, 2.03, 2.037], "H₂O": [2.255, 2.272, 2.293, 2.332, 2.379]}, "ωB97M-V_chemical_potential_less_that_with_no_outer_waters_kJ_per_mol": -36.2}], "the_first_cluster's_B3LYP-D4_atoms_Å": "Hf 0.000 0.000 0.000; F 1.145 0.318 1.646; F -0.678 -1.506 -1.192; F 1.387 0.790 -1.244; O -1.263 0.951 -1.660; O -0.191 2.195 0.554; O -2.039 0.215 0.939; O -0.348 -1.806 1.433; O 1.814 -1.529 -0.165; H -1.381 1.925 -1.714; H -2.132 0.535 -1.930; H -0.618 2.882 -0.003; H -0.099 2.536 1.480; H -2.597 -0.606 0.988; H -2.614 0.988 0.670; H -1.237 -2.211 1.338; H -0.267 -1.585 2.402; H 2.042 -1.793 -1.071; H 1.588 -2.353 0.299; O -3.888 2.894 3.090; H -3.235 2.230 3.417; H -4.744 2.606 3.443; O -1.818 1.094 3.616; H -1.889 0.749 2.699; H -1.150 1.815 3.538; O -3.081 -2.241 1.052; H -3.806 -2.572 1.602; H -3.243 -2.558 0.131; O -1.111 3.674 -1.504; H -0.223 3.727 -1.941; H -1.611 4.466 -1.749; O -3.000 -2.701 -1.618; H -2.998 -3.542 -2.099; H -2.062 -2.405 -1.563; O -0.248 -1.164 4.061; H -0.723 -1.806 4.611; H -0.814 -0.356 4.060; O -3.568 2.329 0.461; H -3.075 3.042 0.025; H -3.734 2.630 1.395; O 0.066 3.033 3.121; H 0.930 2.675 3.451; H 0.029 3.967 3.374; O -5.541 1.153 -1.034; H -6.047 0.564 -0.455; H -4.909 1.619 -0.437; O -3.567 -0.109 -2.495; H -3.533 -1.060 -2.257; H -4.320 0.270 -1.982; O 2.298 1.603 3.682; H 2.201 1.083 4.495; H 1.958 1.021 2.965; O 1.415 3.271 -2.387; H 1.541 3.158 -3.341; H 1.445 2.361 -2.016"}], "notes_on_the_results": {"doubts": ["[HfF₃(H₂O)₅]⁺: It has an imaginary wavenumber of 104i cm⁻¹, which was counted as real, so it may not be a minimum."]}, "run_times": ["a search by a learned potential (OrbMol-v2, with a cheap continuum), with single points by B3LYP-D4 in C-PCM water in PySCF, 3 runs (3 to 24 atoms): 18 to 261 s each on 8 vCPUs (AMD EPYC, Intel Xeon).", "relaxation of the likeliest forms by B3LYP-D4 in C-PCM water, in PySCF, 4 runs (19 to 24 atoms): 265 to 625 s each on 8 vCPUs (AMD EPYC, Intel Xeon).", "a search by a learned potential (OrbMol-v2, with a cheap continuum), with single points and forces by B3LYP-D4 in C-PCM water in PySCF, 2 runs (22 to 24 atoms): 351 to 436 s each on 8 vCPUs (AMD EPYC).", "relaxation of the likeliest forms by B3LYP-D4 in C-PCM water, in PySCF (3 atoms): 17 s on 4 vCPUs (AMD EPYC).", "vibrations by B3LYP-D4 in C-PCM water, in PySCF (3 atoms): 5 s on 4 vCPUs (AMD EPYC).", "def2-TZVPD single points in PySCF, in four functionals in SMD water, and in ωB97M-V also in C-PCM and a vacuum, 11 runs (1 to 24 atoms): 8 to 847 s each on 4 vCPUs (AMD EPYC, Intel Xeon).", "vibrations by B3LYP-D4 in C-PCM water, in PySCF, 5 runs (13 to 21 atoms): 149 to 470 s each on 16 vCPUs (AMD EPYC, Intel Xeon).", "a search of outer waters by a learned potential (OrbMol-v2, with a cheap continuum), 5 runs (37 to 57 atoms): 409 to 1,100 s each on 32 vCPUs (AMD EPYC).", "relaxation with outer waters by B3LYP-D4 in C-PCM water, in PySCF, 7 runs (37 to 57 atoms): 219 to 1,507 s each on 16 vCPUs (AMD EPYC).", "a search of outer waters by a learned potential (OrbMol-v2, with a cheap continuum), with a closed-shell stand-in for the centre, 2 runs (55 to 57 atoms): 1,044 to 1,942 s each on 32 vCPUs (AMD EPYC, Intel Xeon).", "vibrations with outer waters by B3LYP-D4 in C-PCM water, in PySCF, 8 runs (37 to 57 atoms): 590 to 2,776 s each on 32 vCPUs (AMD EPYC, Intel Xeon).", "def2-TZVPD single points in PySCF, in three functionals in SMD water, 2 runs (55 to 57 atoms): 697 to 767 s each on 32 vCPUs (AMD EPYC, Intel Xeon).", "single point by B3LYP-D4 in C-PCM water, in PySCF (1 atoms): 10 s on 4 vCPUs (AMD EPYC).", "def2-TZVPD single points in PySCF, in three functionals in SMD water, 3 runs (37 atoms): 510 to 528 s each on 8 vCPUs (AMD EPYC)."]}